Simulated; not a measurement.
{"formula": "SrPd2Sb2", "space_group": "P4/nmm", "property": "thermal expansion", "method": {"name": "the quasi-harmonic approximation to first order (Grüneisen's relation), by finite displacements in r²SCAN", "program": "The DFT code for the forces and stresses, with our own scripts for the phonons and their sums", "known_error": "In our test of r²SCAN on 24 metals, mostly elements, which left out unsettled results, the mean coefficient near 300 K was typically 10% from the measured one, and nine in ten were within 27%."}, "notes": ["Wavevectors q are in the reciprocal axes of the conventional cell.", "The values leave out spin–orbit coupling."], "caution": "Some of these results are doubtful; see the notes after them.", "structure": {"origin_choice": 2, "cell": {"a": 4.667, "c": 10.771}, "sites": [["Sr", "2c", 0.25, 0.25, 0.2407], ["Pd", "2a", 0.75, 0.25, 0], ["Pd", "2c", 0.25, 0.25, 0.6279], ["Sb", "2b", 0.75, 0.25, 0.5], ["Sb", "2c", 0.25, 0.25, 0.8735]], "relaxed_in": "r²SCAN", "starting_structure": "a calculated one from the Materials Project"}, "values": {"mean_linear_expansion_at_300_K_1e-6_per_K": null}, "ground_state": {"method": "r²SCAN", "program": "dft", "energy_above_hull_meV_per_atom": 0, "magnetic_order": "none"}, "notes_on_the_results": {"notes": ["The expansion isn't settled, since its modes vary too much over the zone: a set of wavevectors and a finer one give mean linear coefficients of 14.1 and 15.1 × 10⁻⁶/K, and differ by up to 14.7 along an axis. The numbers that follow may be far off, and aren't counted as results. The phonons are frozen waves at 3 special wavevectors, in supercells of up to 60 atoms, with the crystal pulled and pushed by up to 0.8%. As a check, a set that samples the zone more coarsely (one special wavevector, in a supercell of 40 atoms) gives a mean coefficient of 14.1 × 10⁻⁶/K and a mean Grüneisen parameter of 1.97, both at 300 K. Along an axis the two sets' coefficients differ by up to 14.7 × 10⁻⁶/K. Both sets were chosen by the learned potential PET-OMAD, which gives 6.7 × 10⁻⁶/K for the mean coefficient at 300 K, on a structure that the potential relaxed and DFT didn't.", "At 300 K the mean linear coefficient is 15.1 × 10⁻⁶/K: 29.6 across c and −14.0 along c. The mean coefficient is 12.3 at 100 K, 14.6 at 200 K, 15.3 at 400 K and 15.4 at 500 K. By 700 K its length along an axis has changed by over 1.7%, beyond which this first-order theory isn't trusted. At face value, and if the crystal stays solid, it gives 15.5 at 700 K, 15.7 at 1000 K, 15.8 at 1300 K and an average of 15.5 from 300 to 1000 K, which isn't counted as a result. The modes and the stiffness are kept as at 0 K, so above 300 K a real crystal's coefficient usually rises further than these do.", "At 300 K the coefficient is the mean Grüneisen parameter, 2.11, times the heat capacity, 1.74 J/(K cm³), over three times the bulk modulus, 81.0 GPa by Reuss's bound, all at the volume that zero-point motion gives at 0 K. The first two multiply to the thermal pressure coefficient, by which the pressure rises at fixed volume: 3.67 MPa/K. The full quasi-harmonic approximation, which lets the crystal soften as it swells, gives 18.7 × 10⁻⁶/K, which is no surer. Here the full approximation takes each frequency as a straight line in the strain. In our test on seven cubic crystals, a fifth to a third of its rise over the first-order value came from that simplification.", "The lowest third of the modes, at 59 cm⁻¹ on average and with 47% of their kinetic energy on Pd, have a Grüneisen parameter of 1.77, and add 4.2 × 10⁻⁶/K to the mean coefficient. For the middle third (105 cm⁻¹, 40% on Sr) those are 2.26 and 5.3, and for the highest (157 cm⁻¹, 63% on Sb) 2.37 and 5.5. In the coarser set of wavevectors the parameters differ from these by up to 0.37, and the frequencies by up to 4%. The electrons add 0.1 × 10⁻⁶/K to the mean coefficient. Modes with a negative Grüneisen parameter cancel under 1% of what the rest adds. In the coarser set that share is 0%.", "If the cell were held, the thermal pressure would grow by 3.96 across c and 2.55 along c, in MPa/K. The compliances that turn that into strain, at the volume of 0 K, are S₁₁ + S₁₂ = 12.2, S₁₃ = −7.31 and S₃₃ = 17.2 per TPa.", "Zero-point motion changes the static crystal's volume by +0.37%, and warming to 300 K by a further +1.07%, which makes 23.80 Å³ per atom. That takes the bulk modulus from the static crystal's 82.2 GPa to 77.8. The heat capacity at 300 K is 24.6 J/(K·mol of atoms) at constant volume, and 25.4 at constant pressure. Of each, 0.3 is the electrons'.", "The calculated modes' frequencies follow, in cm⁻¹ at the volume of 0 K, with each one's Grüneisen parameter under an even pressure in brackets. At q = (1/6, 1/6, 0), which stands for 44.4% of the zone: 16 (7.90), 28 (−0.07), 38 (2.73), 43 (2.61), 45 (0.61), 52 (0.90), 59 (2.17), 68 (1.79), 73 (1.33), 88 (2.10), 89 (2.59), 92 (2.18), 95 (2.57), 97 (2.14), 99 (2.20), 101 (2.27), 108 (2.17), 109 (2.34), 115 (1.95), 148 (2.10), 148 (2.17), 149 (2.29), 150 (2.26), 151 (2.09), 153 (2.14), 153 (2.26), 160 (2.44), 161 (2.27), 178 (2.91), 178 (2.84). At q = (1/2, 1/6, 0), which stands for 44.4% of the zone: 2 × 35 (0.99), 2 × 57 (1.05), 2 × 59 (1.27), 2 × 76 (1.64), 2 × 90 (2.21), 2 × 91 (2.21), 2 × 95 (2.33), 2 × 102 (2.13), 2 × 109 (2.26), 2 × 136 (2.26), 2 × 140 (2.22), 2 × 148 (2.36), 2 × 150 (2.11), 2 × 159 (2.30), 2 × 179 (2.85). At M, which stands for 11.1% of the zone: 2 × 49 (1.23), 2 × 54 (0.01), 2 × 73 (0.38), 2 × 89 (2.03), 2 × 93 (2.29), 2 × 96 (2.27), 2 × 101 (2.70), 2 × 104 (2.05), 2 × 105 (3.14), 2 × 114 (2.13), 2 × 137 (1.90), 2 × 140 (2.50), 2 × 151 (2.36), 2 × 155 (2.48), 2 × 178 (3.00).", "In DFT the crystal has no imaginary mode at the wavevectors that were calculated for these numbers, near the volume that zero-point motion gives it. The electrons are smeared by 0.25 eV, which can hide an instability that comes from states near the Fermi level. The crystal is stable throughout the zone in the learned potential PET-OMAD, on a structure that the potential relaxed and DFT didn't. But in the learned potentials PET-MAD and PET-OMat, which relax the structure in place of DFT, the crystal has imaginary modes of 36i and 21i cm⁻¹ at rest or under a slight strain. None of the distortions that DFT tried, which a separate search in learned potentials chose and which were frozen in with nothing relaxed, lowers its energy by as much as 0.3 meV per atom. If it has a very soft mode after all, so few wavevectors miss what that adds. In a metal the axes are much less sure than their mean. Left out are defects, melting and other changes of phase, and any anharmonicity beyond the modes' shift with strain.", "Its harmonic spectrum, by frozen waves, leaves it unsettled whether any mode is imaginary. The lowest came out at 7i cm⁻¹ at q = (0, 0, 1/3)."]}, "run_times": {"this_property": ["The learned potential PET-OMAD, relaxation, and quasi-harmonic phonons in supercells (10-atom unit cell): 1.7 min on 4 vCPUs (AMD EPYC).", "The learned potential PET-MAD, relaxation, and quasi-harmonic phonons in supercells (10-atom unit cell): 1.8 min on 4 vCPUs (AMD EPYC).", "The learned potential PET-OMat, relaxation, and quasi-harmonic phonons in supercells (10-atom unit cell): 1.8 min on 4 vCPUs (AMD EPYC).", "The learned potential PET-MAD, search for soft phonons and shears in small supercells, with nothing relaxed (10-atom unit cell, 6 irreducible q-points): 27 s on 4 vCPUs (AMD EPYC).", "The learned potential PET-OMat, search for soft phonons and shears in small supercells, with nothing relaxed (10-atom unit cell, 6 irreducible q-points): 25 s on 4 vCPUs (AMD EPYC).", "r²SCAN single point, 73 runs: from 17 s (10 atoms, 384 k-points) to 4.2 min (60 atoms, 20 k-points) on 16 vCPUs, summing to 2.2 h.", "r²SCAN single point, 17 runs (10 atoms): from 32 s (256 k-points) to 70 s (384 k-points) on 4 vCPUs (Intel Xeon), summing to 15 min.", "Together these used 36 vCPU-hours."]}}